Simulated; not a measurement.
{"formula": "ZrIr3Al2", "space_group": "P4/mmm", "property": "electric field gradients and quadrupole couplings", "method": {"name": "r²SCAN", "program": "dft", "known_error": "In our tests on 74 crystals, 83 quadrupole couplings of various elements lay typically 10% from the measured ones, and within 25% four times in five, though small ones can be far off."}, "notes": ["Spin–orbit coupling is left out, which can move the gradients at and beside Ir. In our tests it moved some heavy elements' by next to nothing, and Bi's in Bi₂Se₃ by over half."], "caution": "Some of these results are doubtful; see the notes after them.", "values": {"sites": null}, "structure": {"cell": {"a": 2.978, "c": 10.005}, "sites": [["Zr", "1a", 0, 0, 0], ["Ir", "1d", 0.5, 0.5, 0.5], ["Ir", "2h", 0.5, 0.5, 0.196], ["Al", "2g", 0, 0, 0.3452]], "relaxed_in": "r²SCAN", "starting_structure": "a calculated one from the Alexandria database"}, "ground_state": {"method": "r²SCAN", "program": "dft", "energy_above_hull_meV_per_atom": 10, "magnetic_order": "none"}, "notes_on_the_results": {"notes": ["The gradients are for atoms at rest. Vzz is the tensor's principal value of largest size, in 10²¹ V/m², and η its asymmetry. C_Q is the size of eQVzz/h, for ¹⁹¹Ir, which has spin 3/2 and Q = +816 mb (Stone, IAEA, INDC(NDS)-0833, 2021). A site's number counts its element's sites in the structure's order. None is given as a value, since a gradient at Ir didn't settle.", "At Ir1, Vzz = −3.60 along c and η = 0, so ¹⁹¹Ir has C_Q = 71.0 MHz and its NQR line at 35.5 MHz.", "The gradient at Ir2 didn't settle, since its Vzz of about −0.54 changes by 0.30 on a coarser mesh of k-points.", "By Löwdin's projections, Ir1's d orbitals hold 8.20 electrons, and dxy + dx²−y² − (dxz + dyz)/2 − dz² is −0.06, with z along the axis of Vzz. These counts move charge from anions to cations, so they compare only between sites with like neighbours, and to about 0.03 electron. A positive imbalance makes Vzz more positive, but uneven p orbitals, which aren't counted, often outweigh it.", "Vzz at other sites: Zr −6.93, Al −0.19.", "At another element's site that isn't called unsure, a coarser mesh of k-points may change the gradient by up to a quarter, or by 0.04 × 10²¹ V/m² where it is small."]}, "run_times": {"this_property": ["r²SCAN single point with electric field gradients (6 atoms, 4,332 k-points, 800 eV cutoff): 33 s on 16 vCPUs (AMD EPYC).", "r²SCAN single point with electric field gradients (6 atoms, 2,048 k-points, 800 eV cutoff): 62 s on 4 vCPUs (AMD EPYC).", "r²SCAN single point (6 atoms, 972 k-points): 16 s on 4 vCPUs (AMD EPYC).", "Together these used 14 vCPU-minutes."]}}